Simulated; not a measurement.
{"formula": "Li2Cr3NbO8", "space_group": "P6_3mc", "property": "magnetic ground state among collinear orders", "method": {"name": "r²SCAN+U (U = 1 eV on Cr)", "program": "dft", "known_error": "On oxides and halides with a U in our tests, it told rightly whether a magnet has a net moment or is an antiferromagnet in 158 of 184, missed measured ordered moments by 0.3 μB on average, and gave an order to 10 of 11 that really have none. Its competing phases and elements may have used any of our builds. Put on one zero, their energies agreed within 0.13 meV per atom in nine of ten, but about one magnetic run in fifty ended in another state."}, "notes": ["The moments are spins alone, and a site's is that within a sphere whose radius is about 0.4 of its atom's shortest bond.", "A label such as O1 counts that element's sites, in the structure's order.", "In our tests on oxides, the gap in r²SCAN with a U missed measured ones by 0.5 eV on average, and was about as often too wide as too narrow."], "caution": "Some of these results are doubtful; see the notes after them.", "structure": {"cell": {"a": 5.861, "c": 9.502}, "sites": [["Li", "2a", 0, 0, 0], ["Li", "2b", "1/3", "2/3", 0.0908], ["Cr", "6c", 0.1708, 0.8292, 0.7773], ["Nb", "2b", "1/3", "2/3", 0.4998], ["O", "2a", 0, 0, 0.1848], ["O", "2b", "1/3", "2/3", 0.8864], ["O", "6c", 0.1666, 0.8334, 0.3983], ["O", "6c", 0.4808, 0.5192, 0.6512]], "relaxed_in": "r²SCAN+U (U = 1 eV on Cr)", "starting_structure": "a calculated one from the Materials Project"}, "values": {"magnetic_order": "antiferromagnetic", "kind_of_order_is_decided_in_this_method": true, "net_moment_μB_per_formula_unit": 0.0, "site_moments_μB": {"Cr": [2.39, -2.39], "O1": [0.03, -0.03]}, "list_of_orders": [{"order": "the ground state's order (spins opposed in 2/3 of the Cr–Cr pairs at 2.88 Å, none at 3.00 Å, all at 5.04 Å and 1/3 at 5.81 Å)", "energy_meV_per_magnetic_atom": -14.3}, {"order": "spins opposed in 2/3 of the Cr–Cr pairs at 2.88 Å, none at 3.00 Å, none at 5.04 Å and 2/3 at 5.81 Å", "energy_meV_per_magnetic_atom": -14.3}, {"order": "spins opposed in 2/3 of the Cr–Cr pairs at 2.88 Å, 2/3 at 3.00 Å, 2/3 at 5.04 Å and none at 5.81 Å", "energy_meV_per_magnetic_atom": -12.6}, {"order": "spins opposed in 2/3 of the Cr–Cr pairs at 2.88 Å, 2/3 at 3.00 Å, 2/3 at 5.04 Å and 1/3 at 5.81 Å", "energy_meV_per_magnetic_atom": -12.4}, {"order": "parallel spins", "energy_meV_per_magnetic_atom": 0}]}, "ground_state": {"method": "r²SCAN+U", "program": "dft", "energy_above_hull_meV_per_atom": 4}, "notes_on_the_results": {"notes": ["By their coarse meshes of k-points, the list's energies can be several meV off.", "Learned potentials relaxed some other structures of this formula and put them higher, and DFT didn't calculate them, so one may still be lower.", "Spins are opposed in 2/3 of the Cr–Cr pairs at 2.86 Å and in none at 3.00 Å.", "This is the lowest state found from 14 collinear starts. The list's distances and energies, per Cr, are from rougher runs with fewer k-points, on the structure relaxed from parallel spins. With the two compared states relaxed and with the full k-points, this state lies 19.1 meV per Cr below parallel spins. The list leaves out further states, from −12.3 up.", "By our own fit to the orders' energies, the Cr–Cr pairs at 2.88 Å favour opposed spins, yet this order has 1/3 of them parallel. So a non-collinear order, which this search leaves out, is likely to be lower on the undistorted crystal, although this order's distortion can make up for that.", "In its magnetic order, a distortion strains the crystal by up to 0.3% and shifts atoms by up to 0.01 Å, which is averaged out in the structure that is given."]}}